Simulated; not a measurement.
{"formula": "La3IrSn2", "space_group": "Pnma", "property": "plasma frequency and Fermi velocity", "method": {"name": "r²SCAN", "program": "The DFT code and BoltzTraP2 26.3.1", "known_error": "In our tests on 28 metals, its plasma frequencies missed the measured ones by 13% in the median and were mostly too high, most of all in the magnets Fe and FeSn, at 1.7 and 2.6 times the measured."}, "notes": ["BoltzTraP2 interpolated the bands from 2552 irreducible k-points. The sums over the Fermi surface are at 300 K, without spin–orbit coupling. The plasma frequency is Drude's, unscreened. All electrons are taken to have one mean free path λ, which isn't calculated. Correlations that make electrons heavier are left out."], "caution": "Some of these results are doubtful; see the notes after them.", "values": {"plasma_frequency_eV": 0.95, "rms_fermi_velocity_1e5_m_per_s": 2.35, "resistivity_times_mean_free_path_1e-16_ohm_m2": 138, "lowest_plasma_frequency_eV": 0.57, "highest_plasma_frequency_eV": 1.33, "resistivity_times_mean_free_path_along_best_axis_1e-16_ohm_m2": 79.7, "resistivity_times_mean_free_path_along_worst_axis_1e-16_ohm_m2": 293}, "structure": {"cell": {"a": 12.978, "b": 4.657, "c": 11.957}, "sites": [["La", "4c", 0.057, 0.25, 0.1265], ["La", "4c", 0.2392, 0.25, 0.7967], ["La", "4c", 0.3834, 0.25, 0.0473], ["Ir", "4c", 0.1212, 0.25, 0.3621], ["Sn", "4c", 0.3015, 0.25, 0.4968], ["Sn", "4c", 0.4945, 0.25, 0.8053]], "relaxed_in": "r²SCAN", "starting_structure": "a calculated one from the Alexandria database"}, "ground_state": {"method": "r²SCAN", "program": "dft", "energy_above_hull_meV_per_atom": 0, "magnetic_order": "none"}, "notes_on_the_results": {"notes": ["The plasma frequency is 1.33 eV along b, 0.77 along c and 0.57 along a, with a root mean square of 0.95. On their own k-mesh, these sums have 0.19 states per eV and atom at the Fermi level.", "The resistivity times λ is 79.7 × 10⁻¹⁶ Ω m² along b, 173 along c and 293 along a, with a harmonic mean of 138.", "In this method it has few carriers, whose number rests on a slight overlap of the bands, so these figures are only rough.", "The remaining notes are on the crystal's structure and ground state.", "The ground state's bands, in r²SCAN, touch or overlap only slightly, and that functional can close a real gap."]}, "run_times": {"this_property": ["r²SCAN single point with band energies, 15 runs (24 atoms, 72 k-points): from 44 s (bands at 28 k-points) to 8.4 min (bands at 320 k-points) on 16 vCPUs, summing to 62 min.", "BoltzTraP2, band interpolation and Boltzmann transport, 6 runs (24 atoms, 15 bands): from 3 s (28 irreducible k-points) to 35 s (2,552 irreducible k-points) on 4 vCPUs (AMD EPYC), summing to 55 s.", "Together these used 16 vCPU-hours."]}}